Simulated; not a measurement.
{"formula": "CaY3", "space_group": "R-3m", "property": "magnetic ground state among collinear orders", "method": {"name": "r²SCAN", "program": "dft", "known_error": "On metals with no moment on V to Ni or in an f shell in our tests, it told rightly whether a magnet has a net moment or is an antiferromagnet in 4 of 7, gave moments to 7 of 18 that have no magnetic order, and made weak magnets' moments several times too large. Its competing phases and elements may have used any of our builds. Put on one zero, their energies agreed within 0.13 meV per atom in nine of ten, but about one magnetic run in fifty ended in another state."}, "notes": ["The moments are spins alone, and a site's is that within a sphere whose radius is about 0.4 of its atom's shortest bond.", "A label such as Y1 counts that element's sites, in the structure's order.", "r²SCAN can give a metal moments that are too large, or that the real one lacks, and can choose the wrong order."], "caution": "Some of these results are doubtful; see the notes after them.", "values": {"magnetic_order": "antiferromagnetic", "kind_of_order_is_decided_in_this_method": true, "net_moment_μB_per_formula_unit": 0.0, "site_moments_μB": {"Y1": [0.5, -0.5], "Y2": [0.12, -0.12]}, "list_of_orders": [{"order": "the ground state's order (spins opposed in all of the Y1–Y1 pairs at 12.40 Å)", "energy_meV_per_magnetic_atom": -11.4}, {"order": "parallel spins (0.2 μB on Y)", "energy_meV_per_magnetic_atom": 0}, {"order": "no moments", "energy_meV_per_magnetic_atom": 75}]}, "structure": {"cell": {"a": 3.677, "c": 36.686}, "sites": [["Ca", "3a", 0, 0, 0], ["Y", "3b", 0, 0, 0.5], ["Y", "6c", 0, 0, 0.246]], "relaxed_in": "r²SCAN", "starting_structure": "a calculated one from the Alexandria database"}, "ground_state": {"method": "r²SCAN", "program": "dft", "energy_above_hull_meV_per_atom": 88}, "notes_on_the_results": {"notes": ["By their coarse meshes of k-points, the list's energies can be several meV off.", "Another structure of this formula, one from Alexandria in space group P-6m2, lies 49 meV per atom below the crystal.", "Spins are parallel out to 11.03 Å, and opposed in all of the Y1–Y1 pairs at 12.41 Å and in none at 12.74 Å. The spins form alternating (001) layers, 12.2 Å apart.", "This is the lowest state found from five collinear starts. The list's distances and energies, per magnetic atom, are from rougher runs with fewer k-points, on the structure relaxed from parallel spins. With the two compared states relaxed and with the full k-points, this state lies 6.8 meV per magnetic atom below parallel spins. The atoms that count as magnetic here are 1/3 of the Y."]}}